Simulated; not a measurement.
{"material": "amorphous B₂Ca₂O₅ on GaN", "family": "amorphous insulators on GaN and silicon carbide", "design": {"channel": "GaN", "host": "Ca", "guest": "B", "share": 0.5, "nitrogen": 0}, "what": "one periodic stack of amorphous B₂Ca₂O₅ and GaN(0001), with two interfaces", "formula": "Ca28Ga120B28H18N120O79", "method": "Quenched from the melt with the learned potential PET-MAD, and partly relaxed in r²SCAN with the channel's inner planes held. The barriers use this stack's line-up, HSE06 edges for the channel, and dielectric-dependent PBE0 edges for the vibrating glass. The channel is two mirrored halves, whose backs are capped with hydrogen and face each other across a gap.", "check_against_measurements": {"summary": "Barriers for holes were compared with 18 photoemission values from three groups, mostly of simple oxides on GaN. A change of insulator within one group's values was 0.63 eV off, against 1.03 eV for predicting no change, but among the metal oxides alone it was hardly better than predicting no change. Barriers for electrons failed the same check (1.6 eV off, no better than no change), and oxynitrides, the interface's own dipole and the other properties are unchecked.", "properties": {"barrier for holes": {"bar": "missed, with an error in a change of 0.63 eV, where 0.5 was allowed and predicting no change gives 1.03", "least_change_taken_as_resolved": "0.65 eV"}}, "failed": {"barrier for electrons": "an error in a change of 1.63 eV, against a bar of 0.50 and 1.60 for predicting no change"}}, "known_limit": "Against 12 measured cases on GaN and SiC, ten of this method's conduction edges were within about 0.8 eV, as often high as low. MgO's was about 3 eV too low, and that of an oxide of Al and Ti 1.5 eV too high. So a change in the barrier for electrons between insulators was no better than predicting none.", "caveats": ["By our own rule, a cell is partly crystallised if its cations' strongest Bragg peak is over half a perfect crystal's. Glassy ones have 0.15 to 0.4 of it, and some lie between.", "The hybrid's gaps of these glasses can miss those of real films by about 2 eV either way. Silica's is 9.9 eV against a measured 8.9 (Afanas'ev and Stesmans, 2000), and MgO's barriers on GaN are 2.3 eV for holes and 0.1 for electrons, against a measured 1.2 and 2.8 (Supardan and colleagues, 2019)."], "quench_ps": 13.8, "partly_crystallised": false, "strongest_bragg_peak_of_the_cations": 0.158, "barriers_ev": {"electrons": 2.917, "holes": 1.176}, "r2scan_gap_at_one_k_point_ev": 1.829, "largest_force_left_ev_angstrom": 0.05, "structure_from_learned_potential": {"lattice_angstrom": [[9.567, 5.524, 0.0], [-9.567, 5.524, 0.0], [0.0, 0.0, 50.93]], "sites_fractional": [["Ga", 0.003, 0.5014, 0.5508], ["Ga", 0.1637, 0.8252, 0.551], ["Ga", 0.0114, 0.0054, 0.5496], ["Ga", 0.1672, 0.3301, 0.551], ["Ga", 0.3285, 0.6661, 0.5516], ["Ga", 0.3324, 0.1714, 0.5518], ["Ga", 0.502, 0.5048, 0.5498], ["Ga", 0.6681, 0.8358, 0.5507], ["Ga", 0.4985, 0.0059, 0.5517], ["Ga", 0.6629, 0.3321, 0.5504], ["Ga", 0.832, 0.6687, 0.549], ["Ga", 0.8328, 0.1675, 0.5514], ["N", 0.1661, 0.6646, 0.5366], ["N", 0.3291, 0.0002, 0.5396], ["N", 0.1713, 0.1707, 0.5362], ["N", 0.3328, 0.5015, 0.5391], ["N", 0.4995, 0.8365, 0.5403], ["N", 0.4992, 0.3362, 0.5384], ["N", 0.6666, 0.6706, 0.5365], ["N", 0.8372, 0.0019, 0.5395], ["N", 0.6675, 0.1671, 0.5381], ["N", 0.8325, 0.4993, 0.5392], ["N", 0.0012, 0.8328, 0.5383], ["N", 0.9997, 0.3324, 0.5391], ["Ga", 0.1667, 0.6665, 0.4993], ["Ga", 0.3324, 0.0002, 0.5006], ["Ga", 0.1678, 0.1676, 0.4991], ["Ga", 0.3329, 0.5001, 0.5003], ["Ga", 0.4996, 0.8337, 0.5006], ["Ga", 0.4993, 0.3333, 0.4999], ["Ga", 0.6665, 0.6672, 0.499], ["Ga", 0.834, 0.0004, 0.5003], ["Ga", 0.6669, 0.1664, 0.4999], ["Ga", 0.8335, 0.4996, 0.5001], ["Ga", 0.0008, 0.8335, 0.4998], ["Ga", 0.0002, 0.3331, 0.5003], ["N", 0.0, 0.5, 0.4873], ["N", 0.1667, 0.8333, 0.4873], ["N", 0.0, 0.0, 0.4873], ["N", 0.1667, 0.3333, 0.4873], ["N", 0.3333, 0.6667, 0.4873], ["N", 0.3333, 0.1667, 0.4873], ["N", 0.5, 0.5, 0.4873], ["N", 0.6667, 0.8333, 0.4873], ["N", 0.5, 0.0, 0.4873], ["N", 0.6667, 0.3333, 0.4873], ["N", 0.8333, 0.6667, 0.4873], ["N", 0.8333, 0.1667, 0.4873], ["Ga", 0.0, 0.5, 0.4489], ["Ga", 0.1667, 0.8333, 0.4489], ["Ga", 0.0, 0.0, 0.4489], ["Ga", 0.1667, 0.3333, 0.4489], ["Ga", 0.3333, 0.6667, 0.4489], ["Ga", 0.3333, 0.1667, 0.4489], ["Ga", 0.5, 0.5, 0.4489], ["Ga", 0.6667, 0.8333, 0.4489], ["Ga", 0.5, 0.0, 0.4489], ["Ga", 0.6667, 0.3333, 0.4489], ["Ga", 0.8333, 0.6667, 0.4489], ["Ga", 0.8333, 0.1667, 0.4489], ["N", 0.1667, 0.6667, 0.4363], ["N", 0.3333, 1.0, 0.4363], ["N", 0.1667, 0.1667, 0.4363], ["N", 0.3333, 0.5, 0.4363], ["N", 0.5, 0.8333, 0.4363], ["N", 0.5, 0.3333, 0.4363], ["N", 0.6667, 0.6667, 0.4363], ["N", 0.8333, 1.0, 0.4363], ["N", 0.6667, 0.1667, 0.4363], ["N", 0.8333, 0.5, 0.4363], ["N", 0.0, 0.8333, 0.4363], ["N", 1.0, 0.3333, 0.4363], ["Ga", 0.1667, 0.6667, 0.3979], ["Ga", 0.3333, 1.0, 0.3979], ["Ga", 0.1667, 0.1667, 0.3979], ["Ga", 0.3333, 0.5, 0.3979], ["Ga", 0.5, 0.8333, 0.3979], ["Ga", 0.5, 0.3333, 0.3979], ["Ga", 0.6667, 0.6667, 0.3979], ["Ga", 0.8333, 1.0, 0.3979], ["Ga", 0.6667, 0.1667, 0.3979], ["Ga", 0.8333, 0.5, 0.3979], ["Ga", 0.0, 0.8333, 0.3979], ["Ga", 1.0, 0.3333, 0.3979], ["N", 0.0, 0.5, 0.3854], ["N", 0.1667, 0.8333, 0.3854], ["N", 0.0, 0.0, 0.3854], ["N", 0.1667, 0.3333, 0.3854], ["N", 0.3333, 0.6667, 0.3854], ["N", 0.3333, 0.1667, 0.3854], ["N", 0.5, 0.5, 0.3854], ["N", 0.6667, 0.8333, 0.3854], ["N", 0.5, 0.0, 0.3854], ["N", 0.6667, 0.3333, 0.3854], ["N", 0.8333, 0.6667, 0.3854], ["N", 0.8333, 0.1667, 0.3854], ["Ga", 0.0, 0.5, 0.3469], ["Ga", 0.1667, 0.8333, 0.3469], ["Ga", 0.0, 0.0, 0.3469], ["Ga", 0.1667, 0.3333, 0.3469], ["Ga", 0.3333, 0.6667, 0.3469], ["Ga", 0.3333, 0.1667, 0.3469], ["Ga", 0.5, 0.5, 0.3469], ["Ga", 0.6667, 0.8333, 0.3469], ["Ga", 0.5, 0.0, 0.3469], ["Ga", 0.6667, 0.3333, 0.3469], ["Ga", 0.8333, 0.6667, 0.3469], ["Ga", 0.8333, 0.1667, 0.3469], ["N", 0.1667, 0.6667, 0.3344], ["N", 0.3333, 1.0, 0.3344], ["N", 0.1667, 0.1667, 0.3344], ["N", 0.3333, 0.5, 0.3344], ["N", 0.5, 0.8333, 0.3344], ["N", 0.5, 0.3333, 0.3344], ["N", 0.6667, 0.6667, 0.3344], ["N", 0.8333, 1.0, 0.3344], ["N", 0.6667, 0.1667, 0.3344], ["N", 0.8333, 0.5, 0.3344], ["N", 0.0, 0.8333, 0.3344], ["N", 1.0, 0.3333, 0.3344], ["H", 0.3333, 1.0, 0.3143], ["H", 0.1667, 0.1667, 0.3143], ["H", 0.3333, 0.5, 0.3143], ["H", 0.5, 0.8333, 0.3143], ["H", 0.6667, 0.6667, 0.3143], ["H", 0.6667, 0.1667, 0.3143], ["H", 0.8333, 0.5, 0.3143], ["H", 0.0, 0.8333, 0.3143], ["H", 1.0, 0.3333, 0.3143], ["Ga", 0.9969, 0.491, 0.9984], ["Ga", 0.1571, 0.8197, 0.9962], ["Ga", 0.9955, 0.9925, 0.9998], ["Ga", 0.1684, 0.3318, 0.9992], ["Ga", 0.3312, 0.6629, 0.0078], ["Ga", 0.3368, 0.1647, 0.9997], ["Ga", 0.4957, 0.4972, 0.001], ["Ga", 0.6618, 0.8329, 0.9999], ["Ga", 0.4938, 0.9936, 0.9989], ["Ga", 0.6616, 0.3322, 0.9999], ["Ga", 0.8308, 0.6705, 0.0016], ["Ga", 0.8337, 0.1655, 1.0], ["N", 0.1609, 0.6574, 0.0126], ["N", 0.3251, 0.9899, 0.0111], ["N", 0.1651, 0.1618, 0.0109], ["N", 0.3302, 0.4961, 0.0144], ["N", 0.4969, 0.831, 0.0141], ["N", 0.4982, 0.3336, 0.0138], ["N", 0.6611, 0.666, 0.0129], ["N", 0.8303, 0.9976, 0.0124], ["N", 0.663, 0.1632, 0.0113], ["N", 0.8331, 0.5, 0.0111], ["N", 0.0009, 0.8311, 0.0131], ["N", 0.0015, 0.33, 0.0127], ["Ga", 0.1636, 0.6659, 0.0513], ["Ga", 0.3316, 0.9979, 0.0498], ["Ga", 0.1666, 0.1658, 0.0501], ["Ga", 0.3329, 0.4977, 0.0523], ["Ga", 0.5016, 0.835, 0.0521], ["Ga", 0.4999, 0.3332, 0.0514], ["Ga", 0.6658, 0.6668, 0.0511], ["Ga", 0.8334, 1.0, 0.0507], ["Ga", 0.6661, 0.1661, 0.0503], ["Ga", 0.8335, 0.4999, 0.0503], ["Ga", 0.0012, 0.8336, 0.0509], ["Ga", 0.0008, 0.3334, 0.0507], ["N", 0.0, 0.5, 0.0636], ["N", 0.1667, 0.8333, 0.0636], ["N", 0.0, 0.0, 0.0636], ["N", 0.1667, 0.3333, 0.0636], ["N", 0.3333, 0.6667, 0.0636], ["N", 0.3333, 0.1667, 0.0636], ["N", 0.5, 0.5, 0.0636], ["N", 0.6667, 0.8333, 0.0636], ["N", 0.5, 0.0, 0.0636], ["N", 0.6667, 0.3333, 0.0636], ["N", 0.8333, 0.6667, 0.0636], ["N", 0.8333, 0.1667, 0.0636], ["Ga", 0.0, 0.5, 0.102], ["Ga", 0.1667, 0.8333, 0.102], ["Ga", 0.0, 0.0, 0.102], ["Ga", 0.1667, 0.3333, 0.102], ["Ga", 0.3333, 0.6667, 0.102], ["Ga", 0.3333, 0.1667, 0.102], ["Ga", 0.5, 0.5, 0.102], ["Ga", 0.6667, 0.8333, 0.102], ["Ga", 0.5, 0.0, 0.102], ["Ga", 0.6667, 0.3333, 0.102], ["Ga", 0.8333, 0.6667, 0.102], ["Ga", 0.8333, 0.1667, 0.102], ["N", 0.1667, 0.6667, 0.1146], ["N", 0.3333, 1.0, 0.1146], ["N", 0.1667, 0.1667, 0.1146], ["N", 0.3333, 0.5, 0.1146], ["N", 0.5, 0.8333, 0.1146], ["N", 0.5, 0.3333, 0.1146], ["N", 0.6667, 0.6667, 0.1146], ["N", 0.8333, 1.0, 0.1146], ["N", 0.6667, 0.1667, 0.1146], ["N", 0.8333, 0.5, 0.1146], ["N", 0.0, 0.8333, 0.1146], ["N", 1.0, 0.3333, 0.1146], ["Ga", 0.1667, 0.6667, 0.153], ["Ga", 0.3333, 1.0, 0.153], ["Ga", 0.1667, 0.1667, 0.153], ["Ga", 0.3333, 0.5, 0.153], ["Ga", 0.5, 0.8333, 0.153], ["Ga", 0.5, 0.3333, 0.153], ["Ga", 0.6667, 0.6667, 0.153], ["Ga", 0.8333, 1.0, 0.153], ["Ga", 0.6667, 0.1667, 0.153], ["Ga", 0.8333, 0.5, 0.153], ["Ga", 0.0, 0.8333, 0.153], ["Ga", 1.0, 0.3333, 0.153], ["N", 0.0, 0.5, 0.1656], ["N", 0.1667, 0.8333, 0.1656], ["N", 0.0, 0.0, 0.1656], ["N", 0.1667, 0.3333, 0.1656], ["N", 0.3333, 0.6667, 0.1656], ["N", 0.3333, 0.1667, 0.1656], ["N", 0.5, 0.5, 0.1656], ["N", 0.6667, 0.8333, 0.1656], ["N", 0.5, 0.0, 0.1656], ["N", 0.6667, 0.3333, 0.1656], ["N", 0.8333, 0.6667, 0.1656], ["N", 0.8333, 0.1667, 0.1656], ["Ga", 0.0, 0.5, 0.204], ["Ga", 0.1667, 0.8333, 0.204], ["Ga", 0.0, 0.0, 0.204], ["Ga", 0.1667, 0.3333, 0.204], ["Ga", 0.3333, 0.6667, 0.204], ["Ga", 0.3333, 0.1667, 0.204], ["Ga", 0.5, 0.5, 0.204], ["Ga", 0.6667, 0.8333, 0.204], ["Ga", 0.5, 0.0, 0.204], ["Ga", 0.6667, 0.3333, 0.204], ["Ga", 0.8333, 0.6667, 0.204], ["Ga", 0.8333, 0.1667, 0.204], ["N", 0.1667, 0.6667, 0.2165], ["N", 0.3333, 1.0, 0.2165], ["N", 0.1667, 0.1667, 0.2165], ["N", 0.3333, 0.5, 0.2165], ["N", 0.5, 0.8333, 0.2165], ["N", 0.5, 0.3333, 0.2165], ["N", 0.6667, 0.6667, 0.2165], ["N", 0.8333, 1.0, 0.2165], ["N", 0.6667, 0.1667, 0.2165], ["N", 0.8333, 0.5, 0.2165], ["N", 0.0, 0.8333, 0.2165], ["N", 1.0, 0.3333, 0.2165], ["H", 0.3333, 1.0, 0.2366], ["H", 0.1667, 0.1667, 0.2366], ["H", 0.3333, 0.5, 0.2366], ["H", 0.5, 0.8333, 0.2366], ["H", 0.6667, 0.6667, 0.2366], ["H", 0.6667, 0.1667, 0.2366], ["H", 0.8333, 0.5, 0.2366], ["H", 0.0, 0.8333, 0.2366], ["H", 1.0, 0.3333, 0.2366], ["O", 0.2668, 0.6242, 0.7212], ["O", 0.8235, 0.1497, 0.5881], ["O", 0.706, 0.3874, 0.7906], ["O", 0.9617, 0.4361, 0.9625], ["B", 0.9078, 0.8711, 0.752], ["B", 0.5227, 0.858, 0.9532], ["B", 0.0301, 0.5843, 0.8904], ["O", 0.8592, 0.3096, 0.7189], ["Ca", 0.8141, 0.2535, 0.8833], ["Ca", 0.229, 0.9726, 0.6129], ["B", 0.7393, 0.4001, 0.7646], ["Ca", 0.4616, 0.3918, 0.62], ["B", 0.602, 0.1751, 0.5969], ["B", 0.0238, 0.3531, 0.8395], ["B", 0.23, 0.2528, 0.7302], ["O", 0.6365, 0.315, 0.8892], ["O", 0.9263, 0.5058, 0.8723], ["Ca", 0.0579, 0.9302, 0.813], ["O", 0.6324, 0.8435, 0.9643], ["Ca", 0.1063, 0.1569, 0.6695], ["B", 0.2331, 0.1408, 0.8474], ["O", 0.5048, 0.0461, 0.5877], ["O", 0.679, 0.1832, 0.6195], ["B", 0.6798, 0.8664, 0.7465], ["B", 0.4088, 0.9407, 0.6684], ["Ca", 0.5812, 0.6547, 0.931], ["Ca", 0.8825, 0.5718, 0.9428], ["O", 0.5648, 0.523, 0.712], ["O", 0.3888, 0.1855, 0.9654], ["O", 0.8089, 0.9076, 0.7604], ["Ca", 0.4054, 0.5389, 0.7396], ["O", 0.9963, 0.7173, 0.8139], ["O", 0.6554, 0.2901, 0.7009], ["B", 0.3343, 0.4406, 0.952], ["O", 0.3468, 0.4718, 0.9263], ["O", 0.0286, 0.5214, 0.5867], ["Ca", 0.9025, 0.06, 0.9301], ["O", 0.8986, 0.8154, 0.7274], ["O", 0.696, 0.7784, 0.877], ["O", 0.0095, 0.6765, 0.9062], ["Ca", 0.9012, 0.5971, 0.6149], ["B", 0.3096, 0.4316, 0.657], ["Ca", 0.8164, 0.6538, 0.8822], ["O", 0.6805, 0.5149, 0.9148], ["Ca", 0.0219, 0.6953, 0.7717], ["B", 0.8042, 0.1894, 0.6131], ["O", 0.7964, 0.6725, 0.5851], ["B", 0.1803, 0.6812, 0.7237], ["O", 0.1639, 0.1616, 0.624], ["O", 0.1521, 0.6399, 0.6245], ["O", 0.8335, 0.5237, 0.7532], ["O", 0.3563, 0.3129, 0.7424], ["O", 0.2053, 0.3624, 0.964], ["B", 0.1328, 0.13, 0.8784], ["O", 0.5571, 0.7553, 0.7519], ["O", 0.8754, 0.5671, 0.6625], ["O", 0.6802, 0.8054, 0.5879], ["O", 0.8646, 0.1846, 0.9641], ["O", 0.7509, 0.0181, 0.892], ["Ca", 0.4727, 0.8381, 0.7118], ["Ca", 0.8029, 0.8907, 0.691], ["B", 0.5998, 0.618, 0.6926], ["O", 0.5447, 0.5539, 0.5857], ["Ca", 0.2343, 0.742, 0.9287], ["O", 0.1516, 0.7794, 0.5866], ["O", 0.2012, 0.1476, 0.7117], ["O", 0.813, 0.6993, 0.9661], ["O", 0.6435, 0.3431, 0.9641], ["O", 0.3451, 0.9094, 0.6438], ["O", 0.8985, 0.2165, 0.6321], ["O", 0.8856, 0.9214, 0.6494], ["O", 0.0691, 0.6354, 0.7059], ["O", 0.6362, 0.3016, 0.5863], ["B", 0.1585, 0.654, 0.596], ["O", 0.9343, 0.2989, 0.9235], ["O", 0.1776, 0.3989, 0.6657], ["B", 0.7291, 0.2924, 0.7226], ["O", 0.0188, 0.2921, 0.8609], ["O", 0.267, 0.2343, 0.8683], ["O", 0.1473, 0.5762, 0.8951], ["O", 0.2902, 0.6599, 0.5871], ["O", 0.0192, 0.8215, 0.6323], ["B", 0.6062, 0.376, 0.9105], ["Ca", 0.1595, 0.382, 0.9011], ["Ca", 0.1213, 0.4084, 0.6198], ["O", 0.6609, 0.4665, 0.8518], ["Ca", 0.7564, 0.1777, 0.6732], ["O", 0.0667, 0.0339, 0.5843], ["O", 0.2913, 0.136, 0.8252], ["O", 0.1659, 0.2954, 0.5864], ["Ca", 0.908, 0.1448, 0.7335], ["O", 0.3232, 0.9112, 0.6903], ["Ca", 0.4029, 0.745, 0.6262], ["B", 0.9796, 0.8764, 0.6525], ["O", 0.1994, 0.7777, 0.7422], ["O", 0.4623, 0.5019, 0.9659], ["Ca", 0.5323, 0.2863, 0.8175], ["Ca", 0.4525, 0.2946, 0.7031], ["Ca", 0.8712, 0.4982, 0.8265], ["O", 0.3708, 0.3564, 0.6652], ["B", 0.1786, 0.1761, 0.5962], ["O", 0.0199, 0.4082, 0.8183], ["B", 0.9222, 0.309, 0.9501], ["Ca", 0.8339, 0.581, 0.7104], ["Ca", 0.1467, 0.9218, 0.7168], ["O", 0.4608, 0.7824, 0.9315], ["O", 0.9157, 0.1285, 0.6902], ["O", 0.9573, 0.9539, 0.9643], ["Ca", 0.1214, 0.7386, 0.6636], ["O", 0.7179, 0.6373, 0.6771], ["O", 0.3181, 0.1908, 0.5881], ["O", 0.4746, 0.94, 0.9643], ["O", 0.0956, 0.0335, 0.8566], ["O", 0.0434, 0.8978, 0.6767], ["B", 0.6605, 0.3545, 0.8626], ["O", 0.362, 0.5217, 0.6355], ["O", 0.8311, 0.8212, 0.9271], ["Ca", 0.8928, 0.9998, 0.6104], ["O", 0.6817, 0.2655, 0.8471], ["O", 0.1432, 0.3087, 0.7332], ["O", 0.1091, 0.7432, 0.9638], ["B", 0.7222, 0.8978, 0.8841], ["O", 0.0722, 0.135, 0.8998], ["O", 0.5594, 0.7132, 0.6901], ["O", 0.6747, 0.2812, 0.7481], ["O", 0.6963, 0.9577, 0.7265], ["O", 0.6809, 0.5171, 0.6354], ["O", 0.5038, 0.2803, 0.9262], ["B", 0.6729, 0.6753, 0.5876], ["B", 0.5106, 0.2703, 0.953], ["B", 0.8702, 0.8256, 0.9524], ["O", 0.0184, 0.9027, 0.7682], ["Ca", 0.083, 0.4228, 0.7029], ["B", 0.7537, 0.5677, 0.6576], ["O", 0.5455, 0.9749, 0.6717]]}, "structure_after_r2scan": {"lattice_angstrom": [[9.567, 5.524, 0.0], [-9.567, 5.524, 0.0], [0.0, 0.0, 50.93]], "sites_fractional": [["Ga", 0.0046, 0.5016, 0.5511], ["Ga", 0.1654, 0.8255, 0.5514], ["Ga", 0.0124, 0.0053, 0.5499], ["Ga", 0.1679, 0.33, 0.5512], ["Ga", 0.3301, 0.6663, 0.5518], ["Ga", 0.3334, 0.1718, 0.5521], ["Ga", 0.5031, 0.5045, 0.5504], ["Ga", 0.67, 0.8358, 0.551], ["Ga", 0.4996, 0.0055, 0.5517], ["Ga", 0.6642, 0.3316, 0.5506], ["Ga", 0.8336, 0.6683, 0.5493], ["Ga", 0.834, 0.1674, 0.5515], ["N", 0.1677, 0.665, 0.5368], ["N", 0.3305, 0.0007, 0.5397], ["N", 0.1724, 0.1708, 0.5364], ["N", 0.3343, 0.5015, 0.5393], ["N", 0.5013, 0.8365, 0.5404], ["N", 0.5006, 0.3364, 0.5385], ["N", 0.6679, 0.6703, 0.5368], ["N", 0.8383, 0.0018, 0.5395], ["N", 0.6685, 0.1669, 0.5381], ["N", 0.8338, 0.4991, 0.5393], ["N", 0.0024, 0.8327, 0.5384], ["N", 0.0009, 0.3327, 0.5391], ["Ga", 0.1668, 0.6666, 0.4995], ["Ga", 0.3325, 0.0003, 0.5008], ["Ga", 0.168, 0.1677, 0.4993], ["Ga", 0.3331, 0.5001, 0.5005], ["Ga", 0.4999, 0.8337, 0.5008], ["Ga", 0.4995, 0.3334, 0.5002], ["Ga", 0.6666, 0.6671, 0.4993], ["Ga", 0.8341, 0.0004, 0.5005], ["Ga", 0.667, 0.1665, 0.5], ["Ga", 0.8336, 0.4995, 0.5003], ["Ga", 0.0009, 0.8335, 0.5], ["Ga", 0.0003, 0.3333, 0.5005], ["N", 0.0, 0.5, 0.4873], ["N", 0.1667, 0.8333, 0.4873], ["N", 0.0, 0.0, 0.4873], ["N", 0.1667, 0.3333, 0.4873], ["N", 0.3333, 0.6667, 0.4873], ["N", 0.3333, 0.1667, 0.4873], ["N", 0.5, 0.5, 0.4873], ["N", 0.6667, 0.8333, 0.4873], ["N", 0.5, 0.0, 0.4873], ["N", 0.6667, 0.3333, 0.4873], ["N", 0.8333, 0.6667, 0.4873], ["N", 0.8333, 0.1667, 0.4873], ["Ga", 0.0, 0.5, 0.4489], ["Ga", 0.1667, 0.8333, 0.4489], ["Ga", 0.0, 0.0, 0.4489], ["Ga", 0.1667, 0.3333, 0.4489], ["Ga", 0.3333, 0.6667, 0.4489], ["Ga", 0.3333, 0.1667, 0.4489], ["Ga", 0.5, 0.5, 0.4489], ["Ga", 0.6667, 0.8333, 0.4489], ["Ga", 0.5, 0.0, 0.4489], ["Ga", 0.6667, 0.3333, 0.4489], ["Ga", 0.8333, 0.6667, 0.4489], ["Ga", 0.8333, 0.1667, 0.4489], ["N", 0.1667, 0.6667, 0.4363], ["N", 0.3333, 1.0, 0.4363], ["N", 0.1667, 0.1667, 0.4363], ["N", 0.3333, 0.5, 0.4363], ["N", 0.5, 0.8333, 0.4363], ["N", 0.5, 0.3333, 0.4363], ["N", 0.6667, 0.6667, 0.4363], ["N", 0.8333, 1.0, 0.4363], ["N", 0.6667, 0.1667, 0.4363], ["N", 0.8333, 0.5, 0.4363], ["N", 0.0, 0.8333, 0.4363], ["N", 1.0, 0.3333, 0.4363], ["Ga", 0.1667, 0.6667, 0.3979], ["Ga", 0.3333, 1.0, 0.3979], ["Ga", 0.1667, 0.1667, 0.3979], ["Ga", 0.3333, 0.5, 0.3979], ["Ga", 0.5, 0.8333, 0.3979], ["Ga", 0.5, 0.3333, 0.3979], ["Ga", 0.6667, 0.6667, 0.3979], ["Ga", 0.8333, 1.0, 0.3979], ["Ga", 0.6667, 0.1667, 0.3979], ["Ga", 0.8333, 0.5, 0.3979], ["Ga", 0.0, 0.8333, 0.3979], ["Ga", 1.0, 0.3333, 0.3979], ["N", 0.0, 0.5, 0.3854], ["N", 0.1667, 0.8333, 0.3854], ["N", 0.0, 0.0, 0.3854], ["N", 0.1667, 0.3333, 0.3854], ["N", 0.3333, 0.6667, 0.3854], ["N", 0.3333, 0.1667, 0.3854], ["N", 0.5, 0.5, 0.3854], ["N", 0.6667, 0.8333, 0.3854], ["N", 0.5, 0.0, 0.3854], ["N", 0.6667, 0.3333, 0.3854], ["N", 0.8333, 0.6667, 0.3854], ["N", 0.8333, 0.1667, 0.3854], ["Ga", 0.0, 0.5, 0.3469], ["Ga", 0.1667, 0.8333, 0.3469], ["Ga", 0.0, 0.0, 0.3469], ["Ga", 0.1667, 0.3333, 0.3469], ["Ga", 0.3333, 0.6667, 0.3469], ["Ga", 0.3333, 0.1667, 0.3469], ["Ga", 0.5, 0.5, 0.3469], ["Ga", 0.6667, 0.8333, 0.3469], ["Ga", 0.5, 0.0, 0.3469], ["Ga", 0.6667, 0.3333, 0.3469], ["Ga", 0.8333, 0.6667, 0.3469], ["Ga", 0.8333, 0.1667, 0.3469], ["N", 0.1667, 0.6667, 0.3344], ["N", 0.3333, 1.0, 0.3344], ["N", 0.1667, 0.1667, 0.3344], ["N", 0.3333, 0.5, 0.3344], ["N", 0.5, 0.8333, 0.3344], ["N", 0.5, 0.3333, 0.3344], ["N", 0.6667, 0.6667, 0.3344], ["N", 0.8333, 1.0, 0.3344], ["N", 0.6667, 0.1667, 0.3344], ["N", 0.8333, 0.5, 0.3344], ["N", 0.0, 0.8333, 0.3344], ["N", 1.0, 0.3333, 0.3344], ["H", 0.3333, 1.0, 0.3143], ["H", 0.1667, 0.1667, 0.3143], ["H", 0.3333, 0.5, 0.3143], ["H", 0.5, 0.8333, 0.3143], ["H", 0.6667, 0.6667, 0.3143], ["H", 0.6667, 0.1667, 0.3143], ["H", 0.8333, 0.5, 0.3143], ["H", 0.0, 0.8333, 0.3143], ["H", 1.0, 0.3333, 0.3143], ["Ga", 0.9968, 0.4921, 0.9987], ["Ga", 0.1601, 0.8244, 0.9963], ["Ga", 0.9981, 0.9964, 0.9997], ["Ga", 0.1708, 0.3344, 0.9989], ["Ga", 0.3315, 0.665, 0.0075], ["Ga", 0.3392, 0.1676, 0.9989], ["Ga", 0.4971, 0.4995, 0.0008], ["Ga", 0.6622, 0.8348, 0.9998], ["Ga", 0.4957, 0.996, 0.9989], ["Ga", 0.6629, 0.3344, 0.9997], ["Ga", 0.8325, 0.6743, 0.001], ["Ga", 0.8358, 0.1681, 0.9992], ["N", 0.1612, 0.6598, 0.0124], ["N", 0.3281, 0.9939, 0.0111], ["N", 0.168, 0.1649, 0.0108], ["N", 0.3316, 0.4986, 0.0143], ["N", 0.4977, 0.8331, 0.0141], ["N", 0.4993, 0.3355, 0.0137], ["N", 0.6628, 0.6684, 0.0127], ["N", 0.8316, 0.0, 0.0121], ["N", 0.6655, 0.1657, 0.0111], ["N", 0.8337, 0.503, 0.0111], ["N", 0.0026, 0.8342, 0.013], ["N", 0.0031, 0.3316, 0.0125], ["Ga", 0.1636, 0.6662, 0.0512], ["Ga", 0.332, 0.9987, 0.0497], ["Ga", 0.1671, 0.1662, 0.0499], ["Ga", 0.3329, 0.498, 0.0521], ["Ga", 0.5016, 0.8352, 0.052], ["Ga", 0.4998, 0.3333, 0.0512], ["Ga", 0.666, 0.667, 0.0509], ["Ga", 0.8335, 0.0005, 0.0505], ["Ga", 0.6666, 0.1665, 0.0501], ["Ga", 0.8333, 0.5004, 0.0502], ["Ga", 0.0012, 0.834, 0.0508], ["Ga", 0.0008, 0.3332, 0.0506], ["N", 0.0, 0.5, 0.0636], ["N", 0.1667, 0.8333, 0.0636], ["N", 0.0, 0.0, 0.0636], ["N", 0.1667, 0.3333, 0.0636], ["N", 0.3333, 0.6667, 0.0636], ["N", 0.3333, 0.1667, 0.0636], ["N", 0.5, 0.5, 0.0636], ["N", 0.6667, 0.8333, 0.0636], ["N", 0.5, 0.0, 0.0636], ["N", 0.6667, 0.3333, 0.0636], ["N", 0.8333, 0.6667, 0.0636], ["N", 0.8333, 0.1667, 0.0636], ["Ga", 0.0, 0.5, 0.102], ["Ga", 0.1667, 0.8333, 0.102], ["Ga", 0.0, 0.0, 0.102], ["Ga", 0.1667, 0.3333, 0.102], ["Ga", 0.3333, 0.6667, 0.102], ["Ga", 0.3333, 0.1667, 0.102], ["Ga", 0.5, 0.5, 0.102], ["Ga", 0.6667, 0.8333, 0.102], ["Ga", 0.5, 0.0, 0.102], ["Ga", 0.6667, 0.3333, 0.102], ["Ga", 0.8333, 0.6667, 0.102], ["Ga", 0.8333, 0.1667, 0.102], ["N", 0.1667, 0.6667, 0.1146], ["N", 0.3333, 1.0, 0.1146], ["N", 0.1667, 0.1667, 0.1146], ["N", 0.3333, 0.5, 0.1146], ["N", 0.5, 0.8333, 0.1146], ["N", 0.5, 0.3333, 0.1146], ["N", 0.6667, 0.6667, 0.1146], ["N", 0.8333, 1.0, 0.1146], ["N", 0.6667, 0.1667, 0.1146], ["N", 0.8333, 0.5, 0.1146], ["N", 0.0, 0.8333, 0.1146], ["N", 1.0, 0.3333, 0.1146], ["Ga", 0.1667, 0.6667, 0.153], ["Ga", 0.3333, 1.0, 0.153], ["Ga", 0.1667, 0.1667, 0.153], ["Ga", 0.3333, 0.5, 0.153], ["Ga", 0.5, 0.8333, 0.153], ["Ga", 0.5, 0.3333, 0.153], ["Ga", 0.6667, 0.6667, 0.153], ["Ga", 0.8333, 1.0, 0.153], ["Ga", 0.6667, 0.1667, 0.153], ["Ga", 0.8333, 0.5, 0.153], ["Ga", 0.0, 0.8333, 0.153], ["Ga", 1.0, 0.3333, 0.153], ["N", 0.0, 0.5, 0.1656], ["N", 0.1667, 0.8333, 0.1656], ["N", 0.0, 0.0, 0.1656], ["N", 0.1667, 0.3333, 0.1656], ["N", 0.3333, 0.6667, 0.1656], ["N", 0.3333, 0.1667, 0.1656], ["N", 0.5, 0.5, 0.1656], ["N", 0.6667, 0.8333, 0.1656], ["N", 0.5, 0.0, 0.1656], ["N", 0.6667, 0.3333, 0.1656], ["N", 0.8333, 0.6667, 0.1656], ["N", 0.8333, 0.1667, 0.1656], ["Ga", 0.0, 0.5, 0.204], ["Ga", 0.1667, 0.8333, 0.204], ["Ga", 0.0, 0.0, 0.204], ["Ga", 0.1667, 0.3333, 0.204], ["Ga", 0.3333, 0.6667, 0.204], ["Ga", 0.3333, 0.1667, 0.204], ["Ga", 0.5, 0.5, 0.204], ["Ga", 0.6667, 0.8333, 0.204], ["Ga", 0.5, 0.0, 0.204], ["Ga", 0.6667, 0.3333, 0.204], ["Ga", 0.8333, 0.6667, 0.204], ["Ga", 0.8333, 0.1667, 0.204], ["N", 0.1667, 0.6667, 0.2165], ["N", 0.3333, 1.0, 0.2165], ["N", 0.1667, 0.1667, 0.2165], ["N", 0.3333, 0.5, 0.2165], ["N", 0.5, 0.8333, 0.2165], ["N", 0.5, 0.3333, 0.2165], ["N", 0.6667, 0.6667, 0.2165], ["N", 0.8333, 1.0, 0.2165], ["N", 0.6667, 0.1667, 0.2165], ["N", 0.8333, 0.5, 0.2165], ["N", 0.0, 0.8333, 0.2165], ["N", 1.0, 0.3333, 0.2165], ["H", 0.3333, 1.0, 0.2366], ["H", 0.1667, 0.1667, 0.2366], ["H", 0.3333, 0.5, 0.2366], ["H", 0.5, 0.8333, 0.2366], ["H", 0.6667, 0.6667, 0.2366], ["H", 0.6667, 0.1667, 0.2366], ["H", 0.8333, 0.5, 0.2366], ["H", 0.0, 0.8333, 0.2366], ["H", 1.0, 0.3333, 0.2366], ["O", 0.2892, 0.6324, 0.7206], ["O", 0.8249, 0.1494, 0.588], ["O", 0.7183, 0.4105, 0.7902], ["O", 0.9634, 0.4442, 0.9628], ["B", 0.9365, 0.879, 0.7503], ["B", 0.5262, 0.8642, 0.9528], ["B", 0.0444, 0.6182, 0.8906], ["O", 0.8636, 0.3356, 0.7167], ["Ca", 0.8288, 0.2746, 0.8819], ["Ca", 0.2326, 0.9754, 0.6132], ["B", 0.7663, 0.4309, 0.765], ["Ca", 0.4718, 0.3977, 0.6218], ["B", 0.6037, 0.1719, 0.597], ["B", 0.0489, 0.4092, 0.8385], ["B", 0.2301, 0.2588, 0.7291], ["O", 0.6518, 0.3358, 0.8889], ["O", 0.942, 0.538, 0.8725], ["Ca", 0.0618, 0.9602, 0.8074], ["O", 0.631, 0.8438, 0.9644], ["Ca", 0.1062, 0.1576, 0.6711], ["B", 0.2393, 0.1676, 0.8432], ["O", 0.5061, 0.0434, 0.5877], ["O", 0.6799, 0.1793, 0.6197], ["B", 0.7059, 0.8668, 0.7508], ["B", 0.4188, 0.9354, 0.6672], ["Ca", 0.5845, 0.6634, 0.9305], ["Ca", 0.9053, 0.5943, 0.942], ["O", 0.6068, 0.5125, 0.7122], ["O", 0.3905, 0.189, 0.9644], ["O", 0.8464, 0.9197, 0.7618], ["Ca", 0.4484, 0.5619, 0.7372], ["O", 0.0143, 0.7543, 0.8131], ["O", 0.6271, 0.2259, 0.7029], ["B", 0.3384, 0.4446, 0.9517], ["O", 0.3521, 0.4792, 0.9262], ["O", 0.0329, 0.5234, 0.587], ["Ca", 0.9238, 0.0801, 0.9288], ["O", 0.9091, 0.8175, 0.726], ["O", 0.6739, 0.7817, 0.8826], ["O", 0.0232, 0.7126, 0.9056], ["Ca", 0.9096, 0.6013, 0.6158], ["B", 0.3159, 0.4343, 0.658], ["Ca", 0.8249, 0.682, 0.8839], ["O", 0.6929, 0.5298, 0.9157], ["Ca", 0.0784, 0.717, 0.7745], ["B", 0.8069, 0.1899, 0.6129], ["O", 0.7996, 0.6703, 0.5854], ["B", 0.2103, 0.697, 0.7239], ["O", 0.1652, 0.1632, 0.6241], ["O", 0.1576, 0.6424, 0.6248], ["O", 0.8838, 0.5481, 0.757], ["O", 0.3586, 0.3309, 0.7404], ["O", 0.2087, 0.3638, 0.9636], ["B", 0.1398, 0.1613, 0.8738], ["O", 0.5949, 0.7514, 0.7589], ["O", 0.8854, 0.5706, 0.6652], ["O", 0.6852, 0.8055, 0.588], ["O", 0.8702, 0.1927, 0.9632], ["O", 0.7553, 0.0346, 0.8926], ["Ca", 0.4877, 0.8531, 0.7129], ["Ca", 0.8061, 0.8896, 0.6923], ["B", 0.6233, 0.6141, 0.6952], ["O", 0.5485, 0.5535, 0.5862], ["Ca", 0.256, 0.7915, 0.9277], ["O", 0.1562, 0.7816, 0.5869], ["O", 0.2088, 0.1505, 0.7118], ["O", 0.8231, 0.7116, 0.9655], ["O", 0.6449, 0.3454, 0.9642], ["O", 0.3528, 0.914, 0.6431], ["O", 0.9028, 0.2188, 0.6318], ["O", 0.8973, 0.9299, 0.6509], ["O", 0.0945, 0.6558, 0.7075], ["O", 0.6391, 0.2989, 0.5863], ["B", 0.1634, 0.656, 0.5964], ["O", 0.9438, 0.315, 0.9232], ["O", 0.1828, 0.4001, 0.6664], ["B", 0.7258, 0.2939, 0.7217], ["O", 0.0402, 0.3391, 0.8589], ["O", 0.2779, 0.2587, 0.8647], ["O", 0.1596, 0.6086, 0.897], ["O", 0.2947, 0.6614, 0.5873], ["O", 0.0232, 0.8234, 0.6328], ["B", 0.6183, 0.3917, 0.9106], ["Ca", 0.1708, 0.4132, 0.9006], ["Ca", 0.1277, 0.4108, 0.6206], ["O", 0.6748, 0.4947, 0.8528], ["Ca", 0.7525, 0.1699, 0.6717], ["O", 0.0697, 0.0346, 0.5844], ["O", 0.3009, 0.1624, 0.8215], ["O", 0.166, 0.2959, 0.5866], ["Ca", 0.9017, 0.1574, 0.7331], ["O", 0.3416, 0.9176, 0.6897], ["Ca", 0.4111, 0.7501, 0.6262], ["B", 0.991, 0.884, 0.6532], ["O", 0.2453, 0.8001, 0.742], ["O", 0.4658, 0.5057, 0.9657], ["Ca", 0.545, 0.3121, 0.8172], ["Ca", 0.4561, 0.2867, 0.7043], ["Ca", 0.8814, 0.5387, 0.8261], ["O", 0.3787, 0.3606, 0.6661], ["B", 0.1819, 0.1786, 0.5964], ["O", 0.0482, 0.4711, 0.818], ["B", 0.927, 0.3195, 0.9498], ["Ca", 0.8581, 0.5882, 0.7135], ["Ca", 0.1624, 0.9277, 0.7174], ["O", 0.4695, 0.7971, 0.9301], ["O", 0.9065, 0.1245, 0.6908], ["O", 0.966, 0.967, 0.9639], ["Ca", 0.1323, 0.7465, 0.6642], ["O", 0.729, 0.6521, 0.676], ["O", 0.321, 0.1938, 0.5883], ["O", 0.4759, 0.9441, 0.9642], ["O", 0.0972, 0.0683, 0.8513], ["O", 0.063, 0.9094, 0.6765], ["B", 0.6769, 0.3819, 0.8626], ["O", 0.3687, 0.5259, 0.6366], ["O", 0.8418, 0.8368, 0.9266], ["Ca", 0.9036, 0.0077, 0.6118], ["O", 0.7008, 0.2973, 0.8463], ["O", 0.1316, 0.2997, 0.7316], ["O", 0.1213, 0.7605, 0.963], ["B", 0.7104, 0.9071, 0.8873], ["O", 0.0791, 0.1639, 0.8955], ["O", 0.5688, 0.6985, 0.6987], ["O", 0.6871, 0.3258, 0.7459], ["O", 0.7044, 0.952, 0.731], ["O", 0.6934, 0.5164, 0.6368], ["O", 0.5124, 0.2931, 0.9256], ["B", 0.6771, 0.6751, 0.5879], ["B", 0.5142, 0.2766, 0.9524], ["B", 0.8791, 0.839, 0.952], ["O", 0.0584, 0.912, 0.7631], ["Ca", 0.0943, 0.4365, 0.7034], ["B", 0.7658, 0.5726, 0.6591], ["O", 0.5501, 0.948, 0.669]]}, "definitions": "The barrier for holes is the channel's valence edge less the insulator's, and that for electrons is the insulator's conduction edge less the channel's. By our own rule, the glass's valence edge passes over one filled level for every 20 anions, which in oxides usually puts it 0.2 to 0.7 eV under the highest, and with nitrogen can put it further. Its conduction edge passes over up to as many empty levels that are spread over fewer than ten atoms.", "run_times": ["r²SCAN and HSE06 on the channel's crystal (4 atoms): 11 s on 16 vCPUs (Intel Xeon).", "melt, quench and vibrations of the glass with PET-MAD, 6 runs (126 atoms): 2,785 to 2,914 s each on 4 vCPUs (AMD EPYC).", "r²SCAN relaxation of the glass in the DFT code, 6 runs (126 atoms): 351 to 1,269 s each on 16 vCPUs (AMD EPYC).", "levels of the glass in the DFT code, once with HSE06 and twice with dielectric-dependent PBE0, 6 runs (126 atoms): 346 to 601 s each on 16 vCPUs (AMD EPYC, Intel Xeon).", "melt and quench of the insulator on the channel with PET-MAD, 10 runs (303 atoms): 808 to 1,700 s each on 16 vCPUs (AMD EPYC, Intel Xeon).", "r²SCAN relaxation of the stack in the DFT code, 10 runs (393 atoms): 502 to 1,156 s each on 16 vCPUs (AMD EPYC, Intel Xeon)."]}